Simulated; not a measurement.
{"material": "amorphous Si₃₁Ge₇Te₆₂", "family": "selector and phase-change alloys", "design": {"base": "Te", "second": "Ge", "second_percent": 7, "third": "Si", "third_percent": 31, "fourth": null, "fourth_percent": 0}, "nominal_atomic_percent": {"Ge": 7.0, "Si": 31.0, "Te": 62.0}, "method": "One cell of this glass, which learned potentials quenched from the melt and DFT then relaxed. One cell's values scatter about the glass's. The melts were cooled under a load, which was chosen to bring six trial glasses near their measured densities. So fast a quench leaves more disorder than a real glass has, and the composition may really crystallise or unmix. VASP then calculated the cells in r²SCAN+rVV10 at one k-point, without spin. A cell counts as relaxed if no force is over 0.15 eV/Å. A learned potential proposes how the ions follow a strain or a field, and directions in which it slides are pinned. That can leave one cell's modulus a fifth too high. The moduli are Voigt's averages, an upper bound. Neighbours are counted within 0.4 Å of the sum of their covalent radii but not across four-membered rings, and their means are over the atoms. The mean bond length averages each kind of bond's median. The formation energy is from the elements' crystals and molecules, whose runs had their own cutoff and k-meshes, with no correction. The electrons' responses are plain r²SCAN's. The spectrum is of independent electrons on a finer mesh, with the empty bands raised by HSE06's shift. Tauc's line is fitted where α is 100,000 to 400,000 per cm. The index is at 1550 nm, from that spectrum alone. The index leaves out the defects' absorption, below the Tauc gap or under 0.25 eV in r²SCAN. A nearly gapless cell's index can be a fifth from the others'.", "check_against_measurements": {"summary": "Against measurements on chalcogenide films and glasses, this method's mean error, and its root-mean-square error in a change, were: density 3% low and 4% (32 cases, and 1 with no value); Young's modulus 14% low and 20% (32 cases); index 7% high and 11% (18 cases); dielectric constant κ 4% high and 24% (8 cases, and 2 with no value); Tauc gap 22% low and 29% (27 cases). Over amorphous materials of all sorts, they were 1% high and 2% for 50 bond lengths, and 1% high and 13% for 53 coordination numbers. Between like materials the Tauc gap did no better than predicting no change. There were too few cases to judge dielectric constant κ. No formation energy or thermal conductivity was compared.", "properties": {"density": {"bar": "met", "least_change_taken_as_resolved": "10%"}, "Young's modulus": {"bar": "missed, with an error in a change of 20%, against a bar of 13% and 44% for predicting no change", "least_change_taken_as_resolved": "22%"}, "refractive index": {"bar": "missed, with an error in a change of 11%, against a bar of 3.5% and 22% for predicting no change", "least_change_taken_as_resolved": "13%"}, "mean bond length": {"bar": "missed, with an error in a change of 2.7% among films, against a bar of 2% and 22% for predicting no change", "least_change_taken_as_resolved": "4%"}, "mean coordination number": {"bar": "missed, with an error in a change of 13% (15% among films), against a bar of 10% and 69% for predicting no change", "least_change_taken_as_resolved": "17%"}}, "failed": {"Tauc gap, between like materials": "an error in a change of 29%, against a bar of 9% and 24% for predicting no change"}}, "atoms_in_the_cell": {"Ge": 7, "Si": 31, "Te": 62}, "density_g_per_cm3": 4.338, "youngs_modulus_gpa": 16.682, "mean_coordination": 2.76, "mean_bond_length_angstrom": 2.539, "formation_energy_ev_per_atom": 0.012, "bulk_modulus_gpa": 12.324, "shear_modulus_gpa": 6.545, "failures": [], "structure_from_the_learned_potential": {"cubic_cell_side_angstrom": 15.262, "positions_angstrom": {"Ge": [[12.127, 7.158, 11.469], [11.298, 13.132, 2.308], [4.001, 13.094, 1.693], [7.771, 13.349, 3.037], [13.299, 4.382, 2.679], [6.42, 8.807, 10.684], [12.747, 10.392, 4.478]], "Si": [[10.24, 11.139, 1.47], [0.463, 10.092, 6.39], [6.23, 5.212, 2.162], [0.578, 12.996, 12.612], [12.424, 9.908, 6.871], [2.192, 0.962, 3.807], [6.352, 2.956, 10.497], [2.745, 9.939, 13.629], [3.294, 10.511, 11.412], [9.699, 8.0, 8.828], [13.308, 8.315, 8.366], [6.444, 0.837, 11.664], [5.669, 5.03, 13.921], [4.55, 10.498, 14.986], [2.513, 0.824, 11.527], [4.371, 3.055, 14.042], [8.553, 14.467, 6.543], [8.617, 14.937, 11.394], [4.604, 7.007, 14.66], [3.059, 2.898, 2.67], [12.492, 5.918, 0.005], [12.756, 4.554, 13.402], [1.226, 1.357, 7.509], [9.924, 0.701, 9.686], [0.059, 1.692, 4.447], [0.351, 3.859, 5.316], [12.664, 11.888, 14.178], [6.876, 1.619, 7.556], [3.852, 9.186, 7.924], [6.529, 8.018, 6.584], [11.289, 2.034, 12.648]], "Te": [[14.121, 11.676, 7.566], [3.176, 3.25, 11.789], [5.582, 2.797, 2.605], [10.357, 4.396, 12.524], [1.404, 15.201, 13.606], [15.255, 9.951, 3.92], [3.938, 10.507, 2.183], [1.695, 14.202, 2.337], [4.941, 3.01, 8.36], [10.192, 11.481, 14.215], [11.325, 9.179, 2.642], [10.05, 10.216, 7.602], [10.762, 14.651, 7.697], [8.632, 2.858, 9.025], [14.488, 0.335, 6.371], [6.314, 8.828, 14.244], [7.934, 1.356, 5.282], [0.26, 7.703, 7.302], [4.895, 12.931, 14.464], [4.485, 14.721, 10.784], [3.293, 0.662, 6.101], [13.231, 13.638, 0.652], [9.544, 15.054, 2.238], [7.855, 6.423, 8.014], [5.459, 14.453, 3.334], [1.005, 11.507, 14.668], [7.654, 8.302, 4.361], [5.688, 11.383, 11.318], [13.861, 9.63, 14.478], [8.41, 12.31, 5.293], [13.361, 13.051, 12.053], [6.16, 1.275, 14.17], [7.718, 5.138, 0.126], [11.659, 6.38, 8.496], [12.422, 12.984, 4.618], [2.234, 7.469, 13.832], [6.267, 10.11, 8.069], [6.693, 14.484, 8.242], [13.39, 4.998, 5.173], [11.445, 7.997, 14.304], [7.733, 11.11, 1.748], [2.742, 11.138, 6.778], [9.139, 8.799, 11.131], [9.843, 0.225, 13.567], [14.352, 5.646, 11.876], [13.33, 2.21, 14.082], [13.422, 9.4, 10.587], [1.695, 12.227, 10.485], [4.152, 7.155, 6.452], [8.907, 12.546, 10.964], [2.301, 3.132, 0.236], [6.546, 5.29, 11.54], [4.312, 6.806, 1.897], [2.975, 8.355, 10.133], [2.088, 4.953, 3.844], [10.959, 4.854, 1.712], [0.972, 3.863, 7.742], [14.713, 6.005, 1.202], [7.506, 5.534, 4.304], [0.671, 0.536, 9.843], [13.887, 1.833, 2.407], [12.19, 1.466, 10.371]]}}, "structure_relaxed_by_dft": {"cubic_cell_side_angstrom": 15.264, "positions_angstrom": {"Ge": [[12.089, 7.114, 11.457], [11.296, 13.139, 2.305], [3.983, 13.13, 1.681], [7.754, 13.355, 2.995], [13.318, 4.406, 2.686], [6.466, 8.75, 10.585], [12.754, 10.389, 4.471]], "Si": [[10.24, 11.15, 1.446], [0.47, 10.14, 6.374], [6.229, 5.192, 2.204], [0.566, 12.988, 12.59], [12.424, 9.936, 6.86], [2.17, 0.967, 3.842], [6.431, 2.963, 10.495], [2.708, 9.908, 13.618], [3.301, 10.492, 11.418], [9.723, 8.042, 8.84], [13.286, 8.347, 8.347], [6.458, 0.858, 11.66], [5.652, 4.996, 13.976], [4.513, 10.482, 14.959], [2.519, 0.839, 11.536], [4.367, 3.024, 14.068], [8.569, 14.414, 6.531], [8.578, 14.902, 11.383], [4.612, 6.989, 14.674], [3.025, 2.879, 2.673], [12.479, 5.931, 15.257], [12.768, 4.553, 13.42], [1.222, 1.365, 7.531], [9.898, 0.667, 9.697], [0.039, 1.716, 4.476], [0.345, 3.875, 5.323], [12.636, 11.88, 14.152], [6.88, 1.613, 7.54], [3.876, 9.227, 7.925], [6.573, 8.069, 6.598], [11.262, 2.013, 12.657]], "Te": [[14.117, 11.696, 7.584], [3.159, 3.26, 11.82], [5.553, 2.777, 2.582], [10.36, 4.379, 12.524], [1.413, 15.175, 13.602], [0.038, 10.052, 3.899], [3.879, 10.555, 2.151], [1.669, 14.183, 2.427], [4.976, 3.052, 8.378], [10.141, 11.539, 14.182], [11.354, 9.194, 2.612], [10.077, 10.274, 7.636], [10.765, 14.602, 7.719], [8.653, 2.857, 8.987], [14.465, 0.364, 6.405], [6.315, 8.81, 14.267], [7.967, 1.305, 5.257], [0.249, 7.764, 7.291], [4.863, 12.912, 14.422], [4.496, 14.747, 10.794], [3.286, 0.656, 6.128], [13.206, 13.649, 0.61], [9.543, 15.083, 2.234], [7.801, 6.504, 8.149], [5.432, 14.394, 3.417], [0.981, 11.499, 14.654], [7.83, 8.237, 4.423], [5.702, 11.335, 11.32], [13.85, 9.631, 14.488], [8.455, 12.273, 5.222], [13.361, 13.064, 12.03], [6.251, 1.313, 14.159], [7.719, 5.094, 0.165], [11.646, 6.412, 8.396], [12.428, 12.991, 4.616], [2.241, 7.424, 13.842], [6.278, 10.175, 8.072], [6.708, 14.462, 8.241], [13.395, 5.035, 5.179], [11.433, 8.01, 14.239], [7.714, 11.116, 1.692], [2.761, 11.152, 6.731], [9.169, 8.847, 11.141], [9.839, 0.171, 13.536], [14.364, 5.672, 11.917], [13.29, 2.194, 14.119], [13.411, 9.352, 10.608], [1.704, 12.205, 10.476], [4.205, 7.207, 6.432], [8.912, 12.501, 11.001], [2.272, 3.052, 0.239], [6.539, 5.267, 11.602], [4.329, 6.793, 1.914], [3.007, 8.331, 10.111], [2.054, 4.957, 3.813], [10.969, 4.87, 1.735], [0.97, 3.87, 7.758], [14.699, 6.051, 1.198], [7.5, 5.491, 4.355], [0.67, 0.543, 9.857], [13.935, 1.852, 2.397], [12.16, 1.46, 10.367]]}}, "run_times": ["melt and quench on a learned NEP in LAMMPS, and an anneal on PET-MAD-S 1.6, 6 runs (100 atoms): 984 to 1,171 s each on 4 vCPUs (AMD EPYC).", "r²SCAN+rVV10 relaxation in VASP, 6 runs (100 atoms): 375 to 989 s each on 16 vCPUs (AMD EPYC, Intel Xeon).", "r²SCAN response to a field in VASP, with no result, 2 runs: 67 to 7,918 s each on 16 vCPUs (AMD EPYC, Intel Xeon).", "r²SCAN+rVV10 elastic constants in VASP, 6 runs (100 atoms): 834 to 1,658 s each on 16 vCPUs (AMD EPYC, Intel Xeon).", "HSE06 levels in VASP, 4 runs (100 atoms): 162 to 227 s each on 16 vCPUs (AMD EPYC, Intel Xeon).", "r²SCAN optical spectrum in VASP, 4 runs (100 atoms): 498 to 1,060 s each on 16 vCPUs (AMD EPYC, Intel Xeon).", "r²SCAN response to a field in VASP, 2 runs (100 atoms): 1,596 to 1,612 s each on 16 vCPUs (Intel Xeon).", "r²SCAN+rVV10 force constants in VASP, 2 runs (100 atoms): 617 to 835 s each on 16 vCPUs (AMD EPYC)."]}